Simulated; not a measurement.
{"formula": "CoSO4", "space_group": "Pnma", "property": "refractive index and optical absorption", "method": {"name": "r²SCAN+U by independent particles, moved to HSE06's gap, without excitons, local fields, phonons or spin–orbit coupling", "program": "dft", "known_error": "We have no test on magnets, and in our tests on 54 other crystals with direct gaps over 1.2 eV, it missed the refractive index measured below the gap by 3% on average."}, "notes": ["In a magnet one shift for all transitions is crude, and those within an ion's own shell, which colour many such crystals, are missing.", "The onsets share the error of HSE06's gap. In our tests on 44 magnetic insulators of 3d metals, HSE06 missed the measured gap, mostly an edge of absorption, by 0.7 eV on average, and was usually too wide.", "Coordinates of k are in the reciprocal axes of the conventional cell.", "The remaining notes are on the crystal's structure and ground state.", "In our tests on oxides, the gap in r²SCAN with a U missed measured ones by 0.5 eV on average, and was about as often too wide as too narrow.", "r²SCAN+U can choose the wrong magnetic order, or give one to a crystal that really has none."], "structure": {"cell": {"a": 8.636, "b": 6.693, "c": 4.746}, "sites": [["Co", "4a", 0, 0, 0], ["S", "4c", 0.1792, 0.25, 0.4783], ["O", "4c", 0.1259, 0.25, 0.776], ["O", "4c", 0.3534, 0.25, 0.462], ["O", "8d", 0.126, 0.0665, 0.3409]], "relaxed_in": "r²SCAN+U (U = 2.3 eV on Co)", "starting_structure": "a measured one from the Crystallography Open Database"}, "values": {"refractive_index_at_long_wavelengths": 1.71, "electronic_permittivity": 2.92, "refractive_index_at_589_nm": 1.73, "refractive_index_at_589_nm_by_polarisation": {"along a": 1.72, "along b": 1.73, "along c": 1.72}, "birefringence_at_long_wavelengths": 0.013, "birefringence_at_589_nm": 0.013, "abbe_number": 57, "onset_of_direct_absorption_at_1_per_μm_eV": 5.04, "onset_above_band_gap_eV": 0.02, "onset_of_direct_absorption_at_10_per_μm_eV": 5.65, "direct_absorption_at_589_nm_per_μm": 0, "efficiency_of_an_ideal_solar_cell_0.5_μm_thick_by_direct_absorption_percent": 0.0}, "ground_state": {"method": "r²SCAN+U", "program": "dft", "energy_above_hull_meV_per_atom": 0, "magnetic_order": "antiferromagnetic"}, "notes_on_the_results": {"notes": ["Every transition is moved up by 1.23 eV, which makes the least direct gap 5.04 eV, as in HSE06. That is also its band gap, to within 0.02 eV.", "The transition across r²SCAN+U's least direct gap, at a point near k = (0.04, 0.1, 0.41), is weak: its Kane energy 2|p|²/m is 0.03 eV, as a mean over polarisations (0.09 along a, 0.00 along b and 0.01 along c). That is summed over the 2 transitions within about 0.03 eV of the lowest. No transition at that point up to 3.0 eV higher has a mean Kane energy of 1 eV.", "Some polarisation reaches 1 per μm at 5.04 eV, and at 5.13 eV all of them do, a spread of 0.10 eV. By axis, it is first reached at 5.04 eV along a, 5.13 eV along b and 5.06 eV along c.", "Up to 12 eV, the mean ε₂, smoothed, has peaks of 0.89 at 6.2 eV and 0.99 at 6.8 eV."]}, "run_times": {"this_property": ["HSE06 single point with band energies (24 atoms, 24 k-points, bands at 3 k-points, spin-polarised): 6.0 min on 16 vCPUs (AMD EPYC).", "r²SCAN+U single point with independent-particle optics, 2 runs (24 atoms, 144 k-points, spin-polarised): 73 s (1 k-point for the optics, 59 empty bands) and 14 min (84 empty bands) on 16 vCPUs (AMD EPYC).", "Together these used 5.7 vCPU-hours."]}}